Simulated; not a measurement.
{"formula": "CoRh2Ga3", "space_group": "P4/mmm", "property": "orbital make-up of the electronic states", "method": {"name": "r²SCAN, with Löwdin's projections of the states", "program": "our DFT code", "known_error": "In our tests on 61 crystals, our DFT code and VASP agreed within 0.05 eV on a centre and 1 point on a share nine times in ten, but another choice of orbitals often changes a share by 10 to 60% of itself, and typically moves a centre by 0.1 eV, or by 0.3 for an early metal's d and 0.7 for a metal's p."}, "notes": ["Our DFT code projects the states on free atoms' orbitals, made orthogonal by Löwdin's method, and our own script averages over energy, so counts and shares are approximate.", "A shell's centre is the mean energy of the middle 80% of its filled states, over all its element's atoms, and its marks are the means around their 10% and 90% points. Its count includes its share of the bonds, so a formally empty shell has one too.", "Energies are from the Fermi level, and states are counted down to −12 eV, or −17 for Ga 4s and Ga 4p. A shell may have gaps between its marks, so its centre is a mean and needn't be a level. Weight in a distant band can pull a mark far out, and the centre too.", "Densities of states are of both spins, and are converged to about 5%, except beside narrow peaks and in dips. Those at the Fermi level are averaged over about 0.1 eV, so beside a steep edge they take in its tail.", "The rest of the states lies in shells that aren't named, such as most elements' outer s, or in no orbital, as between the atoms. Most metals' empty p shells aren't projected on, so their neighbours' counts and shares take in part of that weight.", "The remaining notes are on the crystal's structure and ground state.", "r²SCAN puts the magnetic metals Cr, Fe and Co too low in energy beside many of their compounds, so one that has been made can seem unstable, most of all where that element is among its competing phases.", "r²SCAN can give a metal moments that are too large, or that the real one lacks, and can choose the wrong order."], "caution": "The crystal's structure or ground state is in some doubt; see the notes after the results.", "values": {"filled_shells": {"Co 3d": {"electrons_per_atom": 8.0, "centre_eV": -2.11, "lower_mark_eV": -4.1, "upper_mark_eV": -0.9}, "Rh 4d": {"electrons_per_atom": 8.4, "centre_eV": -3.1, "lower_mark_eV": -5.7, "upper_mark_eV": -1.4}, "Ga 4s": {"electrons_per_atom": 1.0, "centre_eV": -8.11, "lower_mark_eV": -10.6, "upper_mark_eV": -4.8}, "Ga 4p": {"electrons_per_atom": 2.2, "centre_eV": -4.76, "lower_mark_eV": -9.0, "upper_mark_eV": -1.6}}, "states_at_the_fermi_level_per_eV_per_atom": 0.28, "mean_states_per_eV_per_atom_in_ranges_from_the_fermi_level": {"−1.5 to 0 eV": 0.55, "−0.3 to 0 eV": 0.29, "0 to 0.3 eV": 0.28, "0 to 1.5 eV": 0.44}, "shares_at_the_fermi_level_percent": {"Rh 4d": 33, "Co 3d": 31, "Ga 4p": 24, "Ga 4s": 6, "the rest": 6}, "states_at_the_fermi_level_per_eV_per_atom_of_its_element": {"Co 3d": 0.52, "Rh 4d": 0.28, "Ga 4s": 0.031, "Ga 4p": 0.13}}, "structure": {"cell": {"a": 2.955, "c": 8.912}, "sites": [["Co", "1a", 0, 0, 0], ["Rh", "2g", 0, 0, 0.3291], ["Ga", "1d", 0.5, 0.5, 0.5], ["Ga", "2h", 0.5, 0.5, 0.155]], "relaxed_in": "r²SCAN", "starting_structure": "a calculated one from the Alexandria database"}, "ground_state": {"method": "r²SCAN", "program": "our DFT code", "energy_above_hull_meV_per_atom": 2, "magnetic_order": "antiferromagnetic", "kind_of_order_is_decided_in_this_method": false}, "notes_on_the_results": {"notes": ["Within 1.5 eV of the Fermi level the density of states, per eV and atom and averaged over about 0.1 eV, is highest (1.23) at the lower end of that range. Within 1.5 eV of the Fermi level it is lowest (0.27) at +0.10 eV.", "The remaining notes are on the crystal's structure and ground state.", "The magnetic order is undecided, since the lowest states are too close to rank with confidence.", "In its magnetic order, a distortion strains the crystal by up to 0.3%, which is averaged out in the structure that is given."]}, "run_times": {"this_property": ["Our DFT code, r²SCAN single point with density of states (12 atoms, 288 k-points, 1,936-point k-mesh for the density of states, spin-polarised): 2.1 min on 16 vCPUs (AMD EPYC)."]}}